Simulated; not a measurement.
{"formula": "VRh2Pt4", "space_group": "C2/m", "property": "Bader charges", "method": {"name": "r²SCAN, with Bader's analysis of the density", "program": "our DFT code", "known_error": "In our tests on over 100 crystals, our DFT code's and VASP's mean charges of an element differed by 0.01 e in the median, and by about 0.3 e at most, in perchlorates, where our DFT code's match a calculation with all the electrons."}, "notes": ["Sites are numbered by element in the order of the structure's list, and are given only where an element's atoms differ by 0.05 e or more.", "A Bader charge is not an oxidation state: in a salt it's usually smaller, and in an alloy it also counts how the atoms share the space.", "Our own script averages the atoms' charges, and gives any maximum of the density on a bond between two like atoms of a non-metal or metalloid to those atoms.", "Electrons between the atoms, as in an electride, count as an atom's unless the density has a maximum there.", "The values leave out spin–orbit coupling."], "caution": "The crystal's structure or ground state is in some doubt; see the notes after the results.", "values": {"mean_charges_e": {"V": 1.38, "Rh": -0.1, "Pt": -0.3}, "charges_of_unlike_sites_e": {"Pt1": -0.23, "Pt2": -0.36}, "mean_basin_volumes_Å3": {"V": 9.0, "Rh": 14.2, "Pt": 16.0}}, "structure": {"cell": {"a": 8.627, "b": 3.851, "c": 6.165, "beta": 98.61}, "sites": [["V", "2a", 0, 0, 0], ["Rh", "4i", 0.2876, 0, 0.8701], ["Pt", "4i", 0.146, 0, 0.4176], ["Pt", "4i", 0.4337, 0, 0.2773]], "relaxed_in": "r²SCAN", "starting_structure": "a calculated one from the Alexandria database"}, "ground_state": {"method": "r²SCAN", "program": "our DFT code", "energy_above_hull_meV_per_atom": 50, "magnetic_order": "ferrimagnetic", "kind_of_order_is_decided_in_this_method": false}, "notes_on_the_results": {"notes": ["The remaining notes are on the crystal's structure and ground state.", "The magnetic order is undecided, since the lowest states are too close to rank with confidence. DFT often gives a metal weak moments that the real one lacks, so this one's may not be real."]}, "run_times": {"this_property": ["Our DFT code, r²SCAN single point with Bader charges (7 atoms, 972 k-points, spin-polarised): 2.1 min on 16 vCPUs (AMD EPYC)."]}}